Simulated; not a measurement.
{"formula": "ZrMnRh4Zn2", "space_group": "P4/mmm", "property": "plasma frequency and Fermi velocity", "method": {"name": "r²SCAN", "program": "The DFT code and BoltzTraP2 26.3.1", "known_error": "In our tests on 28 metals, its plasma frequencies missed the measured ones by 13% in the median and were mostly too high, most of all in the magnets Fe and FeSn, at 1.7 and 2.6 times the measured."}, "notes": ["BoltzTraP2 interpolated the bands from 2662 irreducible k-points. The sums over the Fermi surface are at 300 K, without spin–orbit coupling, averaged over magnetic domains. The plasma frequency is Drude's, unscreened. All electrons are taken to have one mean free path λ, which isn't calculated. Correlations that make electrons heavier are left out.", "These are the figures of the magnetic order that is given, and can change much with that order.", "The remaining notes are on the crystal's structure and ground state.", "r²SCAN can give a metal moments that are too large, or that the real one lacks, and can choose the wrong order."], "structure": {"cell": {"a": 4.333, "c": 6.15}, "sites": [["Zr", "1a", 0, 0, 0], ["Mn", "1d", 0.5, 0.5, 0.5], ["Rh", "4i", 0, 0.5, 0.2606], ["Zn", "1b", 0, 0, 0.5], ["Zn", "1c", 0.5, 0.5, 0]], "relaxed_in": "r²SCAN", "starting_structure": "a calculated one from the Open Quantum Materials Database"}, "values": {"plasma_frequency_eV": 3.09, "rms_fermi_velocity_1e5_m_per_s": 3.34, "resistivity_times_mean_free_path_1e-16_ohm_m2": 18.4, "lowest_plasma_frequency_eV": 3.0, "highest_plasma_frequency_eV": 3.13, "resistivity_times_mean_free_path_along_best_axis_1e-16_ohm_m2": 17.5, "resistivity_times_mean_free_path_along_worst_axis_1e-16_ohm_m2": 20.4}, "ground_state": {"method": "r²SCAN", "program": "dft", "energy_above_hull_meV_per_atom": 0, "magnetic_order": "antiferromagnetic"}, "notes_on_the_results": {"notes": ["The plasma frequency is 3.13 eV in the ab plane and 3.00 along c, with a root mean square of 3.09. On their own k-mesh, these sums have 0.47 states per eV and atom at the Fermi level.", "The resistivity times λ is 17.5 × 10⁻¹⁶ Ω m² in the ab plane and 20.4 along c, with a harmonic mean of 18.4."]}, "run_times": {"this_property": ["r²SCAN single point with band energies, 17 runs (16 atoms, 384 k-points, spin-polarised): from 30 s (bands at 65 k-points) to 3.1 min (bands at 380 k-points) on 16 vCPUs (AMD EPYC), summing to 23 min.", "BoltzTraP2, band interpolation and Boltzmann transport, 5 runs (16 atoms, 14 bands): from 3 s (65 irreducible k-points) to 49 s (2,662 irreducible k-points) on 4 vCPUs (AMD EPYC), summing to 71 s.", "Together these used 6.2 vCPU-hours."]}}